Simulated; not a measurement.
{"formula": "CsAgNpS3", "space_group": "Cmcm", "property": "vacancy", "of": {"defect": "Np vacancy", "charge": 0}, "method": {"name": "r²SCAN+rVV10 supercell, relaxed in a fixed cell", "program": "dft", "known_error": "In 25 pure metals the vacancy's energy was 0.3 eV from the measured one on average and up to 1.1 eV off, and five vacancies other than O's in compounds with a gap were 0.2 to 1.1 eV too low; no alloy or metallic compound was checked, and of magnetic compounds only two oxides, whose O vacancies were 0.3 and 0.9 eV too high."}, "notes": ["Only the neutral defect was calculated, though in a crystal with a gap a charged one may cost less.", "The values leave out spin–orbit coupling.", "The remaining notes are on the crystal's structure and ground state.", "A partly filled 5f shell has several states in r²SCAN, and a calculation can end in one that is up to 0.1 eV per atom above the lowest, with another gap and another ranking of the magnetic orders.", "The ground state's moments on neptunium are the spins alone, without the orbital moments that spin–orbit coupling brings. The real moments on neptunium, and their order, may be quite different, or they may vanish.", "r²SCAN puts the filled 5f levels of neptunium too high and the empty ones too low, so the real gap may be much wider than r²SCAN's.", "r²SCAN+rVV10 can choose the wrong magnetic order, or give one to a crystal that really has none."], "caution": "The crystal's structure or ground state is in some doubt; see the notes after the results.", "values": {"formation_energy_with_its_atom_put_in_its_element_eV": null, "element_as": null, "change_of_net_moment_muB": null}, "structure": {"cell": {"a": 4.102, "b": 15.105, "c": 10.474}, "sites": [["Cs", "4c", 0, 0.2589, 0.25], ["Ag", "4c", 0, 0.5447, 0.25], ["Np", "4a", 0, 0, 0], ["S", "4c", 0, 0.9456, 0.25], ["S", "8f", 0, 0.383, 0.5382]], "relaxed_in": "r²SCAN+rVV10", "starting_structure": "a measured one from the Crystallography Open Database"}, "ground_state": {"method": "r²SCAN+rVV10", "program": "dft", "energy_above_hull_meV_per_atom": 0, "magnetic_order": "ferromagnetic", "kind_of_order_is_decided_in_this_method": false}, "notes_on_the_results": {"notes": ["Its energy isn't settled. With the atom put back, the supercell doesn't return to the crystal's state, but stays 0.30 eV above it. In a supercell of 60 atoms that repeats every 10.5 Å, the calculation gave 8.38 eV for the vacancy, against α-Np (space group Pnma). The cell's net moment changed by −7.00 μB. A lone vacancy's energy in this crystal may be very different, so nothing here counts as a value. A learned potential (PET-OMat) gave DFT its first guess. Eight further starting structures for DFT had a new bond or two between the vacancy's anions, or one anion moved into the empty site. Those gave no clearly lower form.", "The remaining notes are on the crystal's structure and ground state.", "The magnetic order is undecided, since the lowest states are too close to rank with confidence."]}, "run_times": {"this_property": ["The learned potential PET-OMat, relaxations of a supercell with a vacancy (59 atoms, 1 defect position): 35 s on 16 vCPUs (AMD EPYC).", "r²SCAN+rVV10 relaxation in a fixed cell, with its SCF unconverged, 6 runs (59 atoms, 8 k-points, spin-polarised): from 9.3 min to 48 min (7 steps) on 16 vCPUs, summing to 2.0 h.", "r²SCAN+rVV10 relaxation in a fixed cell, 6 runs (59 atoms, 8 k-points, spin-polarised): from 75 min (12 steps) to 3.5 h (14 steps) on 32 vCPUs, summing to 12 h.", "r²SCAN+rVV10 relaxation in a fixed cell, 5 runs (8 k-points, spin-polarised): from 11 min (60 atoms, 4 steps) to 1.7 h (59 atoms, 15 steps) on 16 vCPUs, summing to 3.5 h.", "r²SCAN+rVV10 single point, 4 runs (59 atoms, spin-polarised): from 9.3 min (8 k-points) to 30 min (24 k-points) on 32 vCPUs, summing to 74 min.", "r²SCAN+rVV10 single point (12 atoms, 120 k-points, spin-polarised): 2.2 min on 16 vCPUs (AMD EPYC).", "r²SCAN+rVV10 single point (12 atoms, 40 k-points, spin-polarised): 7.9 min on 4 vCPUs (Intel Xeon).", "Together these used 513 vCPU-hours.", "Its runs, timed or not, include those on the perfect crystal, but not any shared ones behind its element's energy."]}}